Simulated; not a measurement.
{"formula": "BaNbSbO6", "space_group": "P-31c", "property": "point defect", "of": {"defect": "Eu on Ba's site"}, "method": {"name": "r²SCAN supercell at one k-point, searched from several starting structures in PBEsol, relaxed in VASP, given its energies by single points in our DFT code, corrected for its size, and set against HSE06's band edges", "program": "VASP 6.6.1 for the supercells' structures, with our DFT code for their energies, our DFT code for the band edges and the permittivity, and pydefect 0.10.1 for the correction", "known_error": "Levels of a 4f shell weren't checked against measurement, but in r²SCAN Eu's lay 1.1 and 2.9 eV nearer the valence band, in two crystals, than an empirical model of spectra puts them; formation energies were 0.5 eV off for Schottky and Frenkel pairs, nearly all in halides, and a like calculation of neutral oxygen vacancies was 0.8 eV off. All those tests but the oxygen vacancies' had VASP's energies for the supercells, and not our DFT code's. The cells weren't relaxed again in our DFT code, which would usually change the energies only slightly. A capture's relaxation and emission peak are more sensitive to that."}, "notes": ["Charges from +3 to −1 were calculated, in a supercell of 72 atoms whose images lie 10.7 Å apart. There, at one mean-value k-point, away from Γ, VASP relaxed 16 defect structures with PBEsol, and then, with r²SCAN, the best at each charge that the defect held. A relaxation stops, often at its first step in the second functional, once it is predicted to gain under 4 meV more in the first or 8 meV in the second, and that gain is counted. One that runs out of steps may have up to 50 meV left. The size correction (after Kumagai and Oba) uses a static permittivity of 12.2 to 15.5 by axis.", "Where Eu has a partly filled d or f shell, its levels are less sure, since r²SCAN misplaces such a shell. Spin–orbit coupling is left out, though it is strong in the f shell of Eu.", "The remaining notes are on the crystal's structure and ground state.", "In a wide-gap oxide of Ti, V, Nb, Ta, Mo or W, the gap in r²SCAN is typically 0 to 15% below the measured edge of absorption, by our tests."], "caution": "Some of these results are doubtful; see the notes after them.", "structure": {"cell": {"a": 5.368, "c": 11.401}, "sites": [["Ba", "2b", 0, 0, 0], ["Nb", "2c", "1/3", "2/3", 0.25], ["Sb", "2d", "2/3", "1/3", 0.25], ["O", "12i", 0.0012, 0.393, 0.6523]], "relaxed_in": "r²SCAN", "starting_structure": "a calculated one from the Alexandria database"}, "values": {"host_band_gap_eV": 4.21, "stable_charges": [1, 0], "transition_levels": [{"charges": "+1/0", "above_valence_band_eV": 2.47, "below_conduction_band_eV": 1.73}], "formation_energy_with_fermi_level_at_valence_band_top_eV": {"+1": -1.87, "0": 0.61}, "formation_energy_with_fermi_level_in_mid_gap_eV": 0.24, "growth_for_these_energies": {"favours_the_defect": "most", "chemical_potentials_from_elements_at_0_K_eV": {"Eu": -6.3, "Ba": -6.18}, "in_equilibrium_with": ["the phases into which the crystal would decompose, in its place", "solid BaNb₂O₆ from the Materials Project", "solid EuNb₂O₆ (structure by analogy)"]}, "unpaired_electrons": {"+1": 6, "0": 7}, "capture_of_a_carrier": {"charge_before": 0, "captures": "hole", "zero_phonon_line_eV": 2.47, "relaxation_energy_eV": null, "mean_phonon_energy_meV": null, "huang_rhys_factor": null, "classical_barrier_to_nonradiative_capture_eV": null, "emission_peak_if_radiative_eV": null, "emission_width_at_300_K_eV": null}}, "ground_state": {"method": "r²SCAN", "program": "our DFT code", "energy_above_hull_meV_per_atom": 47, "magnetic_order": "none"}, "notes_on_the_results": {"notes": ["Aligned by the mean electrostatic potential, HSE06's valence-band top lies 0.77 eV below r²SCAN's, and its conduction-band bottom 0.35 eV above r²SCAN's, whose gap is 3.08 eV with the supercell's settings. These values leave out spin–orbit coupling, which hardly changes the ground state's gap. Unless it is said below, a deep level stays put while those edges move, so its depth changes by that edge's shift.", "The formation energies and levels are from single points in our DFT code with r²SCAN, at the same k-point, on the structures that VASP relaxed: the perfect cell's and the defect's at charges of +1 and 0. The elements' energies are our DFT code's too, as the chemical potentials are. The structures, the spins, the orbitals that decide which states count and the relaxation that follows a capture are VASP's. So are r²SCAN's own gap and band edges above, and the energy by which the perfect crystal traps a carrier, which therefore compares only roughly with the energies here. Any other structure's energy is VASP's, plus the two codes' difference at the nearest of those charges.", "At a charge of +1, with six unpaired electrons and 96% of the atoms' spin on one Eu, it has 6 O at 2.54 Å, where Ba had 6 O at 2.73 Å. At a charge of 0, with seven unpaired electrons and 95% of the atoms' spin on one Eu, it has 6 O at 2.57 to 2.64 Å, where Ba had 6 O at 2.73 Å.", "These energies put the crystal 47 meV per atom above its competing phases of other formulas, so it is taken as level with them, which narrows the chemical potentials' range or fixes them.", "At a charge of 0 the defect can capture a hole from the valence-band top, which frees 2.47 eV. The energy that the atoms then give to phonons is uncertain, since before they move the captured carrier may lie partly in a band, so it isn't given, and nor is what follows from it. Any error in HSE06's gap passes into these energies. Transitions within Eu's own d or f shells weren't calculated. The hole is taken from its band's edge, though by this method it first traps itself in this crystal, by 0.80 eV, which would lower the zero-phonon line by as much.", "O₂ is taken as no richer than at 1000 K and 1 bar, and all else is at 0 K. With the Fermi level less than 1.87 eV above the valence-band top its energy is below zero, so it would form until it had pushed the Fermi level back.", "Each charge's spin was set by Hund's rule. Only the nearest neighbours are listed, so longer bonds may be left out. In such a compound of Nb, HSE06's gap may be too wide as well as too narrow, and the levels' depths err with it. The edges' error also passes into the formation energies of charged states, and of those with a shallow or localised carrier."]}, "run_times": {"this_property": ["Our DFT code, r²SCAN single point (18 atoms, 48 k-points): 11 s on 4 vCPUs (AMD EPYC).", "Our DFT code, HSE06 single point (18 atoms, 32 k-points): 29 s on 16 vCPUs (AMD EPYC).", "Our DFT code, r²SCAN single point with band energies (18 atoms, 75 k-points, bands at 4 k-points): 9 s on 4 vCPUs (AMD EPYC).", "Our DFT code, r²SCAN DFPT Γ-point phonons, permittivity and Born charges with their ground state (18 atoms, 48 k-points, further k-points of its own for the field's response): 33 s on 16 vCPUs (AMD EPYC).", "pydefect, finite-size charge corrections, 19 runs: 2 to 3 s each on 4 vCPUs, summing to 43 s.", "Our DFT code, r²SCAN single point, 3 runs (72 atoms, 1 k-point): from 22 s to 3.7 min (spin-polarised, charged cell) on 4 vCPUs (Intel Xeon), summing to 7.1 min.", "Its runs, timed or not, include those on the perfect crystal, and any on an element, but not those behind its hull of competing phases."]}}